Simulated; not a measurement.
{"material": "amorphous SiO₂/largely crystalline HfO₂ with an oxide layer of 50% Ce and 50% Mg", "family": "dipole layers between amorphous silica and largely crystalline hafnia", "design": {"dopant": "Ce", "codopant": "Mg", "share": 50}, "added_cations_1e14_per_cm2": {"Ce": 3.63, "Mg": 3.63}, "method": "Learned potentials made this structure. NEP89 quenched the two films, and PET-MAD relaxed them, and then, with every mass set to 25 u, melted the middle of the stack at 5000 K, held it at 3200 K for 4.5 ps, cooled it to 1400 K in 9 ps and then to 100 K, and relaxed it. r²SCAN at 500 eV (PAW, Γ point, dipole correction) then relaxed it for up to 12 steps, towards 0.12 eV/Å. Atoms tagged 0 stayed where the potentials put them, and those tagged 2 moved as one body. The undoped stacks' and crystalline oxides' values were calculated beforehand in the DFT code, with the same PAW files. A threshold shift is the vacuum step of a blank, which is the same stack with a layer of HfO₂, less this stack's.", "check_against_measurements": "This method missed its check: for six elements, differences between mean shifts were 0.32 V off, where 0.25 was allowed and predicting no change gives 0.44. That supports a large change's direction, and not its size. The other quantities are unchecked. No measured shift was compared for Ce.", "limits": "There is no silicon channel, gate metal or fixed charge, and the layer was put at the interface by hand. The potentials have no explicit long-range electrostatics. PET-MAD's energies favour large dipoles more than r²SCAN's do, so it probably exaggerates differences between layers. The slab's free faces can set its gap. The melt's height is fixed by an assumed volume for each oxide, which the added thickness mostly repeats.", "note": "This is one small glass. Its step scatters from glass to glass by 0.6 to 1.2 V, depending on the layer, so only the mean of many is a prediction. A state's shares are as the DFT code divides it among the atoms, and another division would give other shares.", "zero_of_the_shifts": "The blank only adds HfO₂ to HfO₂, which should shift nothing, yet its vacuum step lies 0.26 ± 0.05 V from that of the stack with no layer, for an unknown cause. So the zero of these shifts is unsure by about that much, and those from the blank were mostly more negative than the measured ones.", "threshold_shift_of_all_cells_V": {"mean": -0.422, "standard_error": 0.064, "cells": 125, "mean_from_the_stack_with_no_layer": -0.147}, "r2SCAN": {"vacuum_step_hafnia_less_silica_eV": -1.747, "slab_gap_eV": 1.29, "highest_filled_state_shares": {"O": 0.95, "Si": 0.03, "Hf": 0.01, "Ce": 0.0, "Mg": 0.01}, "lowest_empty_state_shares": {"O": 0.04, "Si": 0.0, "Hf": 0.0, "Ce": 0.95, "Mg": 0.0}, "threshold_shift_V": 0.457, "largest_force_left_eV_per_angstrom": 0.058, "dopants": {"Ce": {"effective_coordination_number": 5.87, "oxygen_bond_angstrom": 2.293, "share_of_its_oxygens_on_Si": 0.08, "share_of_its_oxygens_on_Hf": 0.96}, "Mg": {"effective_coordination_number": 4.21, "oxygen_bond_angstrom": 2.004, "share_of_its_oxygens_on_Si": 0.53, "share_of_its_oxygens_on_Hf": 0.6}}, "Si_O_Si_bridges": 44, "oxygens_on_one_Si": 9, "O_O_bonds": 0}, "structure_from_the_learned_potentials": {"cell_angstrom": [10.5, 10.5, 28.0], "elements": "O O O Si O Si Si Si Si O O O Si O O Si O O Si O Si O O Si O Si O Si O Si O O O O O Si O O Si O Si O O O O O O Si O O O O O O O Si O Si Si Si Si O Si O O O O O Si O O O O Hf O Hf Hf O O O O O O O O O Hf Hf O O O Hf O Hf O O O O Hf O Hf O O O Hf O Hf Hf O O O O Hf Hf Hf O Hf Hf O Hf O O O Hf Hf Hf O O O Hf O Hf O O O O O O O O Hf O O O O O Ce Mg O Mg Ce O O O O Mg O O O Mg Ce Ce O O", "tags": "10100111100101111100001100001000111111010101001000010001111010110101010022122122122221112121112222212211211121221221111211112212122111212111122211111111111111111111", "positions_angstrom": [[1.889, 7.8, 10.448], [8.64, 5.703, 7.282], [2.195, 9.733, 8.809], [5.654, 4.928, 6.472], [6.681, 10.021, 8.581], [5.917, 0.951, 8.875], [0.794, 4.991, 13.107], [1.209, 7.926, 11.905], [1.27, 4.612, 8.88], [6.353, 4.644, 7.918], [8.553, 8.902, 7.163], [2.146, 5.044, 10.135], [1.719, 0.686, 8.263], [8.799, 2.493, 11.162], [8.368, 4.595, 9.699], [9.147, 9.654, 11.354], [4.501, 0.732, 9.681], [10.218, 8.455, 11.573], [2.967, 1.622, 5.694], [2.766, 3.223, 5.382], [8.082, 9.222, 8.661], [2.188, 3.916, 7.751], [7.957, 7.741, 9.366], [3.093, 4.416, 11.25], [8.873, 7.211, 5.134], [7.969, 4.474, 8.129], [9.904, 9.843, 5.122], [2.728, 4.519, 6.336], [10.438, 4.43, 11.741], [0.227, 0.651, 5.664], [0.451, 7.987, 6.504], [4.494, 1.259, 5.2], [6.462, 3.534, 11.927], [9.083, 10.025, 9.74], [0.103, 3.594, 9.309], [2.758, 8.276, 9.158], [1.922, 1.524, 9.66], [2.24, 3.972, 12.579], [8.563, 2.838, 5.741], [3.818, 3.122, 10.626], [8.208, 5.837, 5.711], [6.793, 1.997, 9.698], [2.876, 1.287, 7.288], [8.837, 6.308, 15.98], [8.455, 3.114, 7.354], [5.592, 3.574, 5.606], [1.287, 6.513, 12.669], [9.53, 8.482, 5.95], [0.432, 0.506, 7.279], [6.58, 5.996, 5.664], [1.726, 0.815, 5.001], [4.44, 8.006, 12.48], [4.114, 5.325, 6.598], [0.811, 6.047, 8.29], [7.326, 1.817, 5.325], [7.639, 7.415, 10.92], [8.404, 6.444, 11.916], [3.353, 1.572, 10.51], [4.608, 7.123, 11.159], [1.43, 6.865, 7.038], [7.15, 2.287, 11.273], [1.761, 5.754, 5.887], [9.559, 3.787, 10.568], [4.101, 5.63, 11.563], [8.563, 4.352, 5.055], [4.749, 5.774, 15.622], [5.712, 1.647, 7.439], [4.233, 7.944, 9.79], [5.797, 2.002, 5.868], [9.191, 0.091, 12.636], [2.737, 7.598, 7.668], [9.898, 2.016, 5.36], [8.159, 3.149, 21.185], [9.632, 10.148, 22.57], [3.197, 1.06, 12.044], [9.634, 3.148, 22.57], [1.795, 8.398, 21.467], [3.904, 10.474, 17.67], [0.428, 4.896, 22.937], [2.908, 6.648, 21.182], [3.51, 2.727, 15.488], [5.629, 6.65, 20.988], [8.487, 1.4, 22.998], [3.236, 4.898, 22.996], [8.157, 6.652, 21.186], [1.435, 10.032, 17.031], [5.403, 3.388, 18.821], [7.314, 10.372, 13.552], [0.428, 8.399, 22.94], [6.827, 4.899, 19.392], [5.628, 10.149, 20.989], [2.798, 8.549, 17.617], [4.464, 8.142, 18.595], [8.478, 8.4, 16.539], [0.382, 3.148, 20.982], [5.676, 1.398, 22.945], [2.91, 3.149, 21.182], [8.488, 8.401, 22.999], [4.382, 3.147, 22.572], [6.766, 9.747, 17.085], [7.046, 1.4, 21.474], [3.235, 1.399, 22.995], [1.975, 0.799, 14.865], [1.878, 9.036, 12.925], [7.047, 4.899, 21.472], [9.874, 5.291, 13.939], [5.866, 6.645, 18.864], [5.652, 9.964, 18.683], [0.379, 10.147, 20.983], [1.15, 3.067, 16.943], [0.38, 6.649, 20.983], [8.489, 4.901, 22.997], [2.625, 1.444, 16.868], [7.044, 8.4, 21.475], [1.797, 4.897, 21.467], [1.575, 4.851, 19.427], [1.356, 9.4, 14.902], [0.408, 3.207, 18.823], [6.835, 5.896, 14.145], [4.379, 10.148, 22.573], [4.475, 5.228, 18.378], [9.354, 1.913, 18.571], [3.682, 2.761, 18.051], [7.044, 5.164, 15.963], [1.796, 1.399, 21.466], [9.633, 6.649, 22.57], [1.465, 1.413, 19.178], [5.677, 4.898, 22.942], [8.575, 3.653, 15.875], [4.38, 6.647, 22.572], [5.632, 3.148, 20.988], [10.2, 4.743, 15.891], [7.529, 8.483, 14.591], [10.014, 4.963, 17.99], [3.235, 8.398, 22.994], [1.574, 8.428, 19.304], [0.428, 1.399, 22.938], [6.373, 1.419, 19.04], [5.316, 9.829, 14.045], [9.218, 10.319, 16.967], [0.512, 6.563, 18.798], [2.907, 10.149, 21.182], [8.156, 10.15, 21.186], [5.676, 8.398, 22.947], [6.28, 3.503, 17.017], [6.169, 6.722, 10.962], [7.808, 1.639, 16.915], [6.824, 5.268, 12.3], [6.703, 6.927, 17.01], [2.711, 2.268, 13.699], [3.22, 4.632, 16.505], [1.865, 6.68, 17.32], [1.454, 4.651, 14.743], [6.862, 8.414, 19.424], [6.65, 0.967, 12.068], [8.742, 6.888, 13.879], [9.627, 7.997, 18.217], [7.567, 1.156, 14.971], [3.054, 8.464, 15.557], [3.795, 9.844, 12.734], [10.404, 10.246, 18.704], [5.311, 7.844, 14.789], [7.652, 8.91, 11.626], [10.122, 8.51, 15.18]]}, "structure_after_r2SCAN": {"cell_angstrom": [10.5, 10.5, 28.0], "elements": "O O O Si O Si Si Si Si O O O Si O O Si O O Si O Si O O Si O Si O Si O Si O O O O O Si O O Si O Si O O O O O O Si O O O O O O O Si O Si Si Si Si O Si O O O O O Si O O O O Hf O Hf Hf O O O O O O O O O Hf Hf O O O Hf O Hf O O O O Hf O Hf O O O Hf O Hf Hf O O O O Hf Hf Hf O Hf Hf O Hf O O O Hf Hf Hf O O O Hf O Hf O O O O O O O O Hf O O O O O Ce Mg O Mg Ce O O O O Mg O O O Mg Ce Ce O O", "tags": "10100111100101111100001100001000111111010101001000010001111010110101010022122122122221112121112222212211211121221221111211112212122111212111122211111111111111111111", "positions_angstrom": [[1.877, 7.777, 10.378], [8.64, 5.703, 7.282], [2.208, 9.748, 8.82], [5.654, 4.928, 6.472], [6.681, 10.021, 8.581], [5.92, 0.952, 8.861], [0.748, 5.023, 13.026], [1.171, 7.926, 11.808], [1.251, 4.605, 8.859], [6.353, 4.644, 7.918], [8.553, 8.902, 7.163], [2.107, 5.037, 10.125], [1.719, 0.686, 8.263], [8.807, 2.431, 11.107], [8.354, 4.574, 9.705], [9.122, 9.646, 11.327], [4.504, 0.731, 9.667], [10.175, 8.428, 11.494], [2.967, 1.622, 5.694], [2.766, 3.223, 5.382], [8.082, 9.222, 8.661], [2.188, 3.916, 7.751], [7.959, 7.729, 9.32], [3.084, 4.413, 11.205], [8.873, 7.211, 5.134], [7.969, 4.474, 8.129], [9.904, 9.843, 5.122], [2.728, 4.519, 6.336], [10.419, 4.369, 11.715], [0.227, 0.651, 5.664], [0.451, 7.987, 6.504], [4.494, 1.259, 5.2], [6.483, 3.465, 11.94], [9.073, 10.037, 9.726], [0.086, 3.575, 9.266], [2.767, 8.287, 9.128], [1.91, 1.545, 9.645], [2.23, 3.995, 12.533], [8.563, 2.838, 5.741], [3.83, 3.139, 10.57], [8.208, 5.837, 5.711], [6.791, 2.052, 9.625], [2.876, 1.287, 7.288], [8.689, 6.375, 15.844], [8.455, 3.114, 7.354], [5.592, 3.574, 5.606], [1.268, 6.526, 12.582], [9.53, 8.482, 5.95], [0.432, 0.506, 7.279], [6.58, 5.996, 5.664], [1.726, 0.815, 5.001], [4.393, 7.994, 12.406], [4.114, 5.325, 6.598], [0.811, 6.047, 8.29], [7.326, 1.817, 5.325], [7.638, 7.4, 10.86], [8.409, 6.422, 11.832], [3.356, 1.593, 10.457], [4.607, 7.104, 11.093], [1.43, 6.865, 7.038], [7.154, 2.255, 11.201], [1.761, 5.754, 5.887], [9.552, 3.739, 10.528], [4.106, 5.618, 11.496], [8.563, 4.352, 5.055], [4.617, 5.85, 15.418], [5.712, 1.647, 7.439], [4.242, 7.954, 9.75], [5.797, 2.002, 5.868], [9.168, 0.053, 12.633], [2.737, 7.598, 7.668], [9.898, 2.016, 5.36], [7.965, 3.262, 20.937], [9.439, 10.261, 22.322], [3.172, 1.084, 11.986], [9.44, 3.261, 22.322], [1.601, 8.511, 21.219], [3.69, 10.572, 17.474], [0.234, 5.009, 22.69], [2.714, 6.761, 20.934], [3.342, 2.768, 15.348], [5.435, 6.763, 20.74], [8.293, 1.512, 22.75], [3.042, 5.011, 22.748], [7.963, 6.764, 20.938], [1.22, 10.098, 16.83], [5.229, 3.488, 18.591], [7.21, 10.384, 13.438], [0.234, 8.512, 22.693], [6.655, 5.009, 19.136], [5.434, 10.261, 20.741], [2.594, 8.635, 17.392], [4.289, 8.234, 18.312], [8.293, 8.467, 16.366], [0.188, 3.26, 20.734], [5.482, 1.511, 22.697], [2.716, 3.261, 20.934], [8.294, 8.513, 22.751], [4.188, 3.26, 22.324], [6.569, 9.87, 16.86], [6.852, 1.512, 21.226], [3.041, 1.512, 22.747], [1.73, 0.901, 14.715], [1.818, 9.08, 12.783], [6.853, 5.012, 21.224], [9.803, 5.37, 13.822], [5.688, 6.758, 18.631], [5.454, 10.073, 18.445], [0.185, 10.26, 20.735], [0.934, 3.196, 16.738], [0.186, 6.762, 20.735], [8.295, 5.014, 22.75], [2.41, 1.534, 16.72], [6.85, 8.512, 21.227], [1.604, 5.009, 21.219], [1.394, 4.952, 19.181], [1.157, 9.496, 14.703], [0.184, 3.315, 18.618], [6.732, 5.947, 13.987], [4.185, 10.261, 22.325], [4.31, 5.336, 18.14], [9.173, 1.974, 18.36], [3.475, 2.888, 17.868], [6.901, 5.226, 15.788], [1.602, 1.512, 21.218], [9.439, 6.762, 22.322], [1.283, 1.52, 18.907], [5.483, 5.01, 22.694], [8.42, 3.727, 15.704], [4.186, 6.76, 22.324], [5.438, 3.26, 20.74], [10.053, 4.802, 15.748], [7.386, 8.514, 14.445], [9.778, 5.049, 17.84], [3.041, 8.511, 22.746], [1.385, 8.518, 19.078], [0.234, 1.512, 22.69], [6.193, 1.525, 18.799], [5.21, 9.872, 13.915], [9.021, 10.396, 16.736], [0.313, 6.657, 18.58], [2.713, 10.261, 20.935], [7.962, 10.262, 20.938], [5.482, 8.511, 22.7], [6.094, 3.557, 16.788], [6.167, 6.714, 10.904], [7.624, 1.727, 16.698], [6.848, 5.225, 12.188], [6.525, 7.044, 16.775], [2.608, 2.267, 13.564], [3.045, 4.702, 16.32], [1.641, 6.766, 17.085], [1.368, 4.739, 14.643], [6.676, 8.526, 19.174], [6.627, 0.874, 11.865], [8.68, 6.971, 13.768], [9.43, 8.107, 18.048], [7.414, 1.292, 14.732], [2.879, 8.558, 15.354], [3.727, 9.842, 12.59], [10.205, 10.334, 18.487], [5.155, 7.87, 14.657], [7.633, 8.884, 11.578], [9.959, 8.538, 14.99]]}, "run_times": ["melt and quench of 2 cells with the learned potential PET-MAD, 64 runs (164 atoms): 2,116 to 5,305 s each on 4 vCPUs (AMD EPYC, Intel Xeon).", "r²SCAN relaxation, 128 runs (164 atoms): 418 to 20,547 s each on 16 vCPUs (AMD EPYC, Intel Xeon).", "HSE06 single point, 4 runs (164 atoms): 503 to 865 s each on 16 vCPUs (AMD EPYC, Intel Xeon)."]}